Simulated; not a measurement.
{"formula": "La2CuGa4Al3", "space_group": "P-4m2", "property": "optical response and colour of a metal", "method": {"name": "r²SCAN", "program": "dft", "known_error": "In our tests on 21 metals, its reflectance near 633 nm missed the measured one by 4 percentage points in the median, but by 19 to 28 in copper, TiN and AuAl₂, and in an earlier test by 38 in VN."}, "notes": ["The spectrum is that of independent particles, without local fields or spin–orbit coupling. The free electrons' damping isn't calculated, but taken as 0.1 eV. The transitions between bands are smeared by 0.1 eV, and their lifetimes, which would smooth peaks and dips, are left out.", "A reflectance is a flat surface's at normal incidence, and the colour is that of its mirror reflection in daylight. They and ε are means over polarisations. The film is free-standing and has that mean ε, and the sunlight is AM1.5G. The sphere is far smaller than the wavelength, and a value for a range is a mean over photon energy.", "r²SCAN misplaces the f levels of La, so the transitions from or to them are unreliable.", "The lowest plasmon is taken as the first energy at which ε₁ rises through zero with an ε₂ under 2, or under 5 if that zero is sharp. The strongest peak of energy loss can lie far higher. Over 8 eV ε₁ often grazes zero, so the plasmon can be many eV wide, and another zero could have counted. Its energy hasn't been tested against measurement."], "values": {"unscreened_plasma_energy_of_free_electrons_eV": 3.36, "least_unscreened_plasma_energy_over_polarisations_eV": 2.2, "polarisation_of_plasmon_and_onset": "across c", "lowest_plasmon_eV": 13.58, "interband_onset_eV": null, "reflectance_percent": {"450 nm": 59, "550 nm": 61, "633 nm": 61, "650 nm": 60}, "permittivity_at_633_nm": {"ε1": -1.2, "ε2": 31}, "interband_ε2": {"0.5 eV": 76, "0.75 eV": 48, "1 eV": 42, "1.25 eV": 36, "1.5 eV": 32, "2 eV": 31, "3 eV": 17, "5 eV": 7.6}, "plasmonic_quality_−ε1/ε2_at_633_nm": 0.04, "colour_CIELAB": {"L*": 82, "a*": 0, "b*": 2, "C*": 2}, "sunlight_absorbed_by_an_opaque_piece_percent": 38, "daylight_through_a_10_nm_film_percent": 16, "width_of_hyperbolic_range_eV": 0.0, "absorption_of_a_small_sphere_in_water_um2_per_um3": {"400 to 700 nm": 12, "700 to 1350 nm": 4.1}, "mean_interband_ε2_from_800_to_2500_nm": 44}, "structure": {"cell": {"a": 4.338, "c": 10.575}, "sites": [["La", "2g", 0, 0.5, 0.2473], ["Cu", "1a", 0, 0, 0], ["Ga", "1c", 0.5, 0.5, 0.5], ["Ga", "1d", 0, 0, 0.5], ["Ga", "2g", 0, 0.5, 0.8715], ["Al", "1b", 0.5, 0.5, 0], ["Al", "2g", 0, 0.5, 0.6345]], "relaxed_in": "r²SCAN", "starting_structure": "a calculated one from the Alexandria database"}, "ground_state": {"method": "r²SCAN", "program": "dft", "energy_above_hull_meV_per_atom": 57, "magnetic_order": "none"}, "notes_on_the_results": {"notes": ["The free electrons' plasma energy is 3.36 eV (3.8 across c and 2.2 along c). The plasmon is given for light polarised across c, where the crystal conducts best. That polarisation's ε₁ first rises through zero at 1.36 eV, but with an ε₂ of 34 that is too damped to count as a plasmon. The lowest zero that is sharp, or has little loss, is the plasmon at 13.58 eV.", "For light polarised across c, the ε₂ of the transitions between bands is already over 1 at 0.3 eV, the lowest energy that is looked at, so no onset is given. A clear window, in which it stays under 1 just above the plasmon, is looked for only where the plasmon lies under 5 eV.", "At 633 nm, depending on the polarisation, it reflects 62% across c and 59% along c, a contrast of 3 points.", "The absorption of a small sphere of it in water has no strong, clear peak between 0.5 and 5 eV, but rises to 67 μm² per μm³ by 5 eV. The sphere's plasmon needs ε₁ near −3.5 and a small ε₂.", "From 0.3 eV, the lowest energy that is looked at, to 1.35 eV, ε₁ is negative for one polarisation and positive for another, and that is the widest of several such stretches. But to count as hyperbolic it has to be larger in size than ε₂ in both, and no such range is 0.05 eV wide. Within that stretch it comes nearest at 0.75 eV, where ε is −22 + 52i across c and 21 + 48i along c."]}, "run_times": {"this_property": ["r²SCAN single point with independent-particle optics (10 atoms, 294 k-points, 147-point k-mesh for the optics, 134 bands, k·p interpolation between the k-points): 87 s on 4 vCPUs (AMD EPYC)."]}}